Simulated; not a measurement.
{"formula": "Bi6ZrO8(PO4)2", "space_group": "C2", "property": "Pockels effect", "method": {"name": "r²SCAN perturbation theory for χ⁽²⁾, the Raman tensors, the Born charges and the vibrations at Γ, in a clamped cell at 0 K and at low optical frequency", "program": "The DFT code, with our own scripts for combining those by Veithen, Gonze and Ghosez's formula", "known_error": "In our tests on ten bulk crystals with gaps over 1.5 eV in r²SCAN, a main entry was typically 16% from the measured one and 0.6 to 1.3 times it, but three or four times off against films of AlN and GaN, and other entries were rougher."}, "notes": ["r is in Voigt's notation, with x along a, y along b and z normal to both. Symmetry gives the entries that aren't listed, and all change sign in the inverted crystal.", "Each largest value is over all polarisations of the light and directions of the field. The field's sense, which isn't given, is the one that makes r positive, and its parts' signs follow that.", "A field E changes the refractive index n by −n³rE/2.", "The electrons' and the ions' parts are given for the six largest entries only.", "Where a cation has a lone pair, as Pb, Bi and Sn can, r²SCAN can greatly overstate the polar distortion, as it did in PbTiO₃ and Sn₂P₂S₆.", "The tests that give the known error had no compound of Bi.", "The values leave out spin–orbit coupling.", "The remaining notes are on the crystal's structure and ground state.", "With spin–orbit coupling a gap in r²SCAN is usually too narrow, so it needn't be nearer the real one than the gap without."], "values": {"largest_r_pm_per_V": 3.78, "largest_n3r_pm_per_V": 40.1, "largest_n3r_over_the_permittivity_along_the_field_pm_per_V": 1.25, "of_the_largest_r": {"light_polarised": "at θ = 44° from z and φ = 84° from x", "field": "at θ = 23° from z and φ = 67° from x", "electrons_part_pm_per_V": 0.15, "ions_part_pm_per_V": 3.63, "clamped_permittivity_along_the_field": 49.8, "vibrations_that_give_most": [{"frequency_cm-1": 61, "part_pm_per_V": 1.0, "kinetic_energy": "56% on O and 32% on Bi"}]}, "of_the_largest_n3r_over_the_permittivity": {"light_polarised": "at θ = 83° from z and φ = 133° from x", "field": "at θ = 79° from z and φ = 172° from x", "refractive_index": 2.136, "r_pm_per_V": 2.56, "electrons_part_pm_per_V": 0.19, "ions_part_pm_per_V": 2.36, "clamped_permittivity_along_the_field": 20.0, "vibrations_that_give_most": [{"frequency_cm-1": 111, "part_pm_per_V": 1.09, "kinetic_energy": "53% on O and 31% on Bi"}, {"frequency_cm-1": 102, "part_pm_per_V": 0.71, "kinetic_energy": "72% on O, 17% on Bi and 11% on P"}]}, "r_pm_per_V": {"r43": 3.49, "r61": 2.48, "r32": 1.81, "r12": 1.14, "r22": 0.94, "r52": -0.37, "r41": 0.34, "r63": 0.11}, "electrons_parts_pm_per_V": {"r43": 0.09, "r61": 0.17, "r32": 0.09, "r12": 0.18, "r22": 0.26, "r52": -0.01}, "ions_parts_pm_per_V": {"r43": 3.4, "r61": 2.31, "r32": 1.72, "r12": 0.96, "r22": 0.69, "r52": -0.36}, "refractive_indices_for_light_polarised": {"at θ = 83° from z and φ = 180° from x": 2.091, "along b": 2.179, "at θ = 7° from z and φ = 0° from x": 2.214}}, "structure": {"cell": {"a": 15.544, "b": 5.476, "c": 11.421, "beta": 132.69}, "sites": [["Bi", "4c", 0.0088, 0, 0.35], ["Bi", "4c", 0.1649, 0.4969, 0.6778], ["Bi", "4c", 0.1795, 0.5591, 0.0169], ["Zr", "2a", 0, 0.9924, 0], ["P", "4c", 0.1341, 0.4889, 0.2798], ["O", "2b", 0, 0.2511, 0.5], ["O", "2b", 0, 0.7656, 0.5], ["O", "4c", 0.0508, 0.7039, 0.1678], ["O", "4c", 0.0708, 0.2521, 0.175], ["O", "4c", 0.1402, 0.474, 0.4174], ["O", "4c", 0.1463, 0.7383, 0.8187], ["O", "4c", 0.1473, 0.232, 0.8144], ["O", "4c", 0.153, 0.9319, 0.0577], ["O", "4c", 0.2501, 0.5139, 0.3198]], "relaxed_in": "r²SCAN", "starting_structure": "a guess, made by putting other elements into another crystal's structure, and relaxing or resizing it with learned potentials"}, "ground_state": {"method": "r²SCAN", "program": "dft", "energy_above_hull_meV_per_atom": 0, "magnetic_order": "none"}, "notes_on_the_results": {"notes": ["The electrons' response keeps r²SCAN's own gap, which is about 3.4 eV on its k-mesh, though a mesh can miss the band edges. The cell is clamped, as above its acoustic resonances, so the part that a piezoelectric strain adds is left out.", "An assumed error of 0.06 eV/Å² in the force constants could change the largest r by about 0.64 pm/V.", "The product n³r is largest for about the same light and field as r.", "An assumed error of 0.06 eV/Å² in the force constants could change the r in the largest n³r over the permittivity by about 0.26 pm/V.", "The remaining notes are on the crystal's structure and ground state.", "Without spin–orbit coupling, a wide gap in r²SCAN of an oxide of Bi is typically within about 10% of the measured edge of absorption."]}, "run_times": {"this_property": ["r²SCAN DFPT Raman tensors and χ⁽²⁾ with their ground state (25 atoms, 18 k-points, 75-point k-mesh for the density and further k-points of its own for the field's response): 4.2 min on 16 vCPUs (Intel Xeon).", "r²SCAN DFPT Γ-point phonons, permittivity and Born charges with their ground state (25 atoms, 24 k-points, further k-points of its own for the field's response): 2.2 min on 16 vCPUs (Intel Xeon).", "r²SCAN DFPT Γ-point phonons with their ground state (25 atoms, 108 k-points): 4.9 min on 16 vCPUs (Intel Xeon).", "Together these used 3.0 vCPU-hours."]}}